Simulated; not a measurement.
{"formula": "MnNb2O6", "space_group": "Pbcn", "property": "relaxed structure and ground state", "method": {"name": "PBEsol", "program": "dft", "in_general": "The crystal is relaxed with density functional theory in a plane-wave PAW code, using PBEsol, a GGA functional, with spin. DFT starts from a learned potential's guess (PET-MAD or PET-OMat) where that lies near the starting structure, and from the starting structure too where the guess goes far. A few collinear magnetic orders are tried wherever a moment survives, and the relaxation keeps the starting symmetry unless such an order lowers it. All this is at 0 K, for perfectly ordered crystals, without zero-point energy, spin–orbit coupling, a Hubbard U or long-range dispersion forces."}, "values": {"volume_Å3_per_atom": 11.41, "density_g_per_cm3": 5.45, "formation_energy_eV_per_atom": -2.45, "band_gap_eV": 1.26, "least_direct_gap_eV": 1.27, "magnetic_order": "antiferromagnetic", "net_spin_moment_μB_per_formula_unit": 0.0, "largest_atomic_spin_moment_μB": 3.87}, "structure": {"cell": {"a": 14.253, "b": 5.715, "c": 5.043}, "sites": [["Mn", "4c", 0, 0.1659, 0.25], ["Nb", "8d", 0.1611, 0.3215, 0.7529], ["O", "8d", 0.0798, 0.1171, 0.9087], ["O", "8d", 0.096, 0.3942, 0.4285], ["O", "8d", 0.2439, 0.375, 0.0836]], "relaxed_in": "PBEsol", "starting_structure": "a measured one from the Crystallography Open Database", "before_relaxation": {"space_group": "Pbcn", "cell": {"a": 14.424, "b": 5.761, "c": 5.084}, "sites": [["Mn", "4c", 0, 0.1903, 0.25], ["Nb", "8d", 0.1616, 0.3206, 0.7478], ["O", "8d", 0.0846, 0.1178, 0.9014], ["O", "8d", 0.0973, 0.3976, 0.4363], ["O", "8d", 0.2445, 0.3752, 0.0819]]}}, "measured": ["Measured at an unlisted temperature: a = 14.424 Å, b = 5.761 Å and c = 5.084 Å (Weitzel, Zeitschrift für Kristallographie 144, 238, 1976; COD 8103682). The relaxed volume is 2.8% smaller. In the measured cell, the relaxed fractional coordinates put every atom within 0.15 Å of its measured place."], "notes_on_the_results": {"notes": ["Relaxed MnNb₂O₆: space group Pbcn, 36 atoms in the primitive cell, 11.41 Å³ per atom, 5.45 g/cm³", "Neighbours: Mn has 6 O (2 at 2.08, 2 at 2.09 and 2 at 2.13 Å) [MnO₆ octahedron, angles 81 to 103°]. Nb has 6 O at 1.82 to 2.26 Å [NbO₆ octahedron, uneven bonds, angles 76 to 105°]. O1 has 1 Nb at 1.82 Å and 2 Mn at 2.08 and 2.13 Å. O2 has 2 Nb at 1.93 and 2.07 Å and 1 Mn at 2.09 Å. O3 has 3 Nb (1 at 1.96, 1 at 2.07 and 1 at 2.26 Å). The shortest Mn–Mn distance is 3.15 Å, Nb–Nb 3.24 Å and Mn–Nb 3.51 Å.", "Formation energy: −2.450 eV per atom, from α-Mn (space group I-43m, taken as ferrimagnetic, unlike the real metal), bcc Nb (space group Im-3m) and O₂ molecules.", "Magnetism: antiferromagnetic, with no net moment. Spins are opposed in all of the Mn–Mn pairs at 3.15 Å. The spins form alternating (101) layers, 2.4 Å apart. The moments within atomic spheres, whose radii are about 0.4 of each atom's shortest bond and so grow with it, are Mn ±3.87 μB.", "This is the lowest state found from 11 collinear starts. On the structure relaxed from parallel spins, rougher runs with fewer k-points give the states these energies in meV per Mn, by the share of Mn–Mn pairs that are opposed: this order (all at 3.19 Å, all at 4.54 Å, none at 5.72 Å and none at 7.62 Å), −20; all at 3.19 Å, all at 4.54 Å, none at 5.72 Å and half at 7.62 Å, −19.6; all at 3.19 Å, all at 4.54 Å, none at 5.72 Å and all at 7.62 Å, −18.8; all at 3.19 Å, none at 4.54 Å, all at 5.72 Å and half at 7.62 Å, −17.8; parallel, 0. With each relaxed and with the full k-points, this state lies 22 meV per Mn below parallel spins. The list leaves out further states, from −16.1 up.", "Band gap (PBEsol): 1.26 eV, indirect, from the zone-boundary point k = (0, 0.5, 0.5) to Γ. The least direct gap is 1.27 eV, at a point near k = (0, 0, 0.4). Here k is in the reciprocal axes of the conventional cell."]}, "run_times": {"this_calculation": ["The learned potential PET-OMat, first guess at the structure, which DFT may not use (36 atoms): 9 s on 4 vCPUs (AMD EPYC).", "PBEsol single point, 9 runs (36 atoms, spin-polarised): from 12 s (18 k-points, light settings) to 26 s (24 k-points, light settings) on 4 vCPUs, summing to 3.0 min.", "PBEsol single point, 8 runs (spin-polarised): from 12 s (72 atoms, 12 k-points, light settings) to 32 s (36 atoms, 100 k-points) on 16 vCPUs, summing to 2.7 min.", "PBEsol relaxation, 2 runs (36 atoms, 24 k-points, spin-polarised): 13 s (7 steps) and 47 s (6 steps) on 16 vCPUs (AMD EPYC).", "PBEsol single point with band energies, 3 runs (36 atoms, 100 k-points, spin-polarised): from 30 s (bands at 13 k-points) to 3.1 min (bands at 48 k-points) on 16 vCPUs, summing to 4.5 min.", "Together these used 2.4 vCPU-hours."]}}